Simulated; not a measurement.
{"property": "capture of carriers at a defect's level", "host": "monoclinic HfO₂", "formula": "HfO2", "space_group": "P2_1/c", "defect": "Ag on a site of Hf", "symbol": "Ag_Hf", "level": "(-1/-2)", "series": ["Capture at the levels of Ag_Hf in monoclinic HfO₂", "Capture at the (-1/-2) level of Ag_Hf in monoclinic HfO₂, alone and with a neighbouring defect", "Capture at the (-1/-2) level of defects on a site of Hf in monoclinic HfO₂", "Capture at the (-1/-2) level of Ag on a cation's site, in several hosts"], "method": "Every value is calculated by DFT, and not measured, in our plane-wave PAW DFT code. Each is under its method's name: the screened hybrid HSE06; DD-r²SCAN, which is r²SCAN with a share of 1/ε∞ = 0.22 of unscreened exact exchange; the middle-range hybrid HISS; or plain r²SCAN, whose gap is too narrow. The cell has 144 sites, on r²SCAN's lattice, with one mean-value k-point and smooth cutoffs centred on 510 eV (HSE06 and HISS) and 540 eV (DD-r²SCAN and r²SCAN). Each charge's start came from a search of many sites, shapes and spins in r²SCAN and HSE06. HSE06 relaxed those starts. To find two states that a downhill path joins, one charge's structure is then given the other charge and relaxed. Each method relaxed both states at those spins, and followed each along the line through the minima, with closed shells kept unpolarised. Lower electronic states were searched for at both minima's structures, and not at the other points. The points take a looser SCF tolerance than the default, which moved a test's energy by under 0.2 meV. Where the carrier leaves its orbital on the defect, the difference of the two curves is extended as a straight line. Levels have Kumagai and Oba's correction (Phys. Rev. B 89, 195205), and count from that method's own band edges. The ions beyond the cell are added, as a second vibration that a point charge displaces, to the relaxation energies, Huang–Rhys factors, light, barriers and cross-sections. Cross-sections follow Alkauskas, Yan and Van de Walle (Phys. Rev. B 90, 075202), on each method's anharmonic curves. All take HSE06's electron–phonon coupling with the bands within 26 meV of the edge, uncorrected for the cell's charge, and a point charge's Sommerfeld factor at HSE06's harmonic mean mass. That analysis is by our own code. There is no spin–orbit coupling, dispersion term, vibrational entropy or narrowing of the gap by vibrations.", "lab_check": {"result": "This kind missed most of the marks that were set before it was compared with measurements. Only its levels passed. The figures are HSE06's, mostly for Si, Ge and GaN, and no gate oxide or silicon nitride was checked.", "levels": "Passed in HSE06 and DD-r²SCAN, and missed in the other two. 55 of 57 were found, and missed by 0.13 eV on average (10% of the gap), and by up to 0.67. DD-r²SCAN's missed by 0.13, HISS's by 0.18 and r²SCAN's by 0.28. Differences within a host missed by 0.14 eV, which is 90% of their mean size, though those over 0.2 eV had the right sign in 93% of pairs. The only three in oxides (Ga₂O₃ and ZnO) were all about 0.4 eV too shallow (34 to 71% of their depth). HSE06's gaps of GaN and AlN are 8% too narrow, and the other hybrids' 5 to 16% too wide. Oxides' gaps may be further off.", "relaxation_energies": "Missed. 20 were too large by 0.17 eV on average (53% of the measured mean), as an offset and not a factor, and the other hybrids' were larger still. In GaN about 0.07 eV of that comes from how the measured ones are defined. Changes within a host were good to 28%, and those over 0.1 eV had the right sign in 96% of pairs. Ten phonon energies were 37% too low, largely as they leave out the ions beyond the cell.", "light": "Missed. All 16 energies were too low, by 0.45 eV on average (17%; DD-r²SCAN's missed by 12% and HISS's by 11%) and by up to 1.3 in ZnO, though changes over 0.2 eV within a host all had the right sign. Ten widths in GaN were within 11% on average, but their order was unreliable.", "cross_sections": "Missed badly. 30 of 44 got a value. The 16 that release under three times their relaxation energy were off by a median factor of 10, and by up to 10⁵. The other 14 were off by a median factor of about 6,000, and by up to 10¹⁰ or more, nearly all too low, as were all 7 at attractive centres.", "barriers": "Missed. The cross-sections' own had a value for only 11, which missed by 0.02 eV on average, or as much as their size. Of the 16 classical barriers on the curves, 8 were under 0.1 eV, and the rest were 0.12 to 2.3 eV. So a high barrier or a small cross-section here doesn't show that the real capture is slow."}, "known_error": "A random sample, of 69 levels of 25 defects, was repeated in HSE06 in a cell about twice as large, at one k-point. In gaps over 2 eV the levels moved by 0.3% of the gap on average, the relaxation energies by 1.5% of their mean and the barriers by 5% of theirs. In narrower gaps those were 1.3%, 7% and 27%, the last mostly in a few cases. Cross-sections typically moved under twofold, but at worst by over 10⁵ (in Ge). By the later, fuller set of those repeats, about one in nine distances between the minima, and one in seven Huang–Rhys factors, moved by 10% or more. Searching 26 crossings in all coordinates changed their barriers by about 20% of their mean, and lowered 5 by over 0.1 eV. In a small cell, VASP's HSE06 repeated 172 sums of the two relaxation energies to 0.3% of their mean in the wider gaps, and to 0.5% in the narrower. In one more it ended in another electronic state, and was 55% higher. A barrier that rests on an extended curve is rough. Searching 47 defects again, with three times the random moves, found a state that was over 0.1 eV lower at 5 of their 154 stable charges (3%), all in oxides.", "definitions": "Q is the mass-weighted distance along the straight line from the higher charge's minimum (x = 0) to the lower's (x = 1). A charge's relaxation energy is its energy at the other's structure above its own minimum. Its phonon energy is from the cell's curvature along Q about that minimum, and its Huang–Rhys factor counts the phonons in its relaxation. A barrier on the curves is the least classical energy at which the two states meet, with the carrier at its band's edge. Tunnelling or a crossing off the line can make a real activation energy far lower, and a repulsive centre's field adds to it. Marcus's is (released − λ)²/4λ, for the mean relaxation energy λ, where the two are within twofold. A capture is inverted if it releases more than the final charge's relaxation energy. Light's energies are vertical ones, between the level and that band's edge. They're given where they lie in the gap and both charges keep the carrier on the defect, and don't show that it glows. A width is at half height, for a Gaussian. It takes one vibration along the line for all those in the cell, and so is narrower than they would give wherever soft and stiff ones both take part. A cross-section is for direct capture by many phonons alone, into one final structure, and is the coefficient over √(3kT/m), with the density-of-states mass. It leaves out capture through excited or hydrogen-like states, other vibrations, Auger capture and light, so a real one can be far larger. The carrier is taken to be in its band, though many oxides trap holes by themselves. A host's atom between the sites, with an empty site beside it, has sometimes just swung aside by about 1 Å, with its bonds whole. A small v is a vacancy.", "notes_with_values_in_HSE06_unless_they_name_another_method": ["In this host HSE06 traps a hole with no defect, about 0.11 eV from its band's edge. So a defect binds one only by as much as its level is deeper than that."], "band_gap_eV": {"HSE06": 5.72, "DD-r²SCAN": 6.58, "HISS": 6.58, "r²SCAN": 4.59}, "level_above_valence_band_eV": {"HSE06": 2.11, "DD-r²SCAN": 2.4, "HISS": 2.46, "r²SCAN": 1.57}, "distance_between_the_minima_u½Å": {"HSE06": 3.26, "DD-r²SCAN": 3.39, "HISS": 3.49, "r²SCAN": 3.22}, "longest_move_of_an_atom_Å": {"HSE06": 0.25, "DD-r²SCAN": 0.26, "HISS": 0.27, "r²SCAN": 0.25}, "part_of_each_relaxation_energy_from_ions_beyond_the_cell_eV": 0.28, "states": [{"charge": -1, "net_spin_μB": 0, "structure_in_HSE06": "One Ag lies 0.72 Å from a 7-fold site of Hf, with 4 O at 1.94 to 2.01 Å.", "relaxation_energy_eV": {"HSE06": 1.16, "DD-r²SCAN": 1.2, "HISS": 1.34, "r²SCAN": 0.97}, "phonon_energy_meV": {"HSE06": 29, "DD-r²SCAN": 28, "HISS": 30, "r²SCAN": 26}, "Huang_Rhys_factor": {"HSE06": 34.0, "DD-r²SCAN": 36.0, "HISS": 39.0, "r²SCAN": 30.0}}, {"charge": -2, "net_spin_μB": 1, "structure_in_HSE06": "One Ag lies 0.47 Å from a 7-fold site of Hf, with 5 O at 2.06 to 2.66 Å.", "relaxation_energy_eV": {"HSE06": 1.25, "DD-r²SCAN": 1.29, "HISS": 1.41, "r²SCAN": 1.08}, "phonon_energy_meV": {"HSE06": 26, "DD-r²SCAN": 26, "HISS": 26, "r²SCAN": 24}, "Huang_Rhys_factor": {"HSE06": 40.0, "DD-r²SCAN": 43.0, "HISS": 46.0, "r²SCAN": 36.0}}], "electron_capture": {"reaction": "Ag_Hf(-1) + e⁻ → Ag_Hf(-2)", "centre": "repulsive", "energy_released_eV": {"HSE06": 3.61, "DD-r²SCAN": 4.18, "HISS": 4.12, "r²SCAN": 3.01}, "barrier_on_the_curves_eV": {"HSE06": 1.28, "DD-r²SCAN": 1.96, "HISS": 1.56, "r²SCAN": 0.97}, "Marcus's_barrier_eV": {"HSE06": 1.2, "DD-r²SCAN": 1.72, "HISS": 1.37, "r²SCAN": 0.97}, "emitted_light_eV": {"HSE06": 2.36, "DD-r²SCAN": 2.89, "HISS": 2.71, "r²SCAN": 1.93}, "its_width_at_0_K_eV": {"HSE06": 0.53, "DD-r²SCAN": 0.54, "HISS": 0.56, "r²SCAN": 0.5}, "absorbed_light_that_frees_the_carrier_eV": {"HSE06": 4.76, "DD-r²SCAN": 5.38, "HISS": 5.45, "r²SCAN": 3.98}, "doubts_on_the_cross_section": "The coupling along the line is very weak, as it is where symmetry forbids it, so other vibrations, or a band just past the edge, may carry the capture.", "direct_multiphonon_cross_section_at_300_K_cm²": {"HSE06": "under 1e-24", "DD-r²SCAN": "under 1e-24", "HISS": "under 1e-24", "r²SCAN": "under 1e-24"}, "in_HSE06": {"coupling_eV_per_u½Å": 0.0035, "coupling_taken_at": "Ag_Hf(-2)", "Sommerfeld_factor_at_300_K": 0.009}}, "hole_capture": {"reaction": "Ag_Hf(-2) + h⁺ → Ag_Hf(-1)", "centre": "attractive", "energy_released_eV": {"HSE06": 2.11, "DD-r²SCAN": 2.4, "HISS": 2.46, "r²SCAN": 1.57}, "barrier_on_the_curves_eV": {"HSE06": 0.27, "DD-r²SCAN": 0.43, "HISS": 0.32, "r²SCAN": 0.14}, "Marcus's_barrier_eV": {"HSE06": 0.17, "DD-r²SCAN": 0.27, "HISS": 0.21, "r²SCAN": 0.07}, "emitted_light_eV": {"HSE06": 0.96, "DD-r²SCAN": 1.2, "HISS": 1.12, "r²SCAN": 0.61}, "its_width_at_0_K_eV": {"HSE06": 0.48, "DD-r²SCAN": 0.49, "HISS": 0.51, "r²SCAN": 0.44}, "absorbed_light_that_frees_the_carrier_eV": {"HSE06": 3.36, "DD-r²SCAN": 3.69, "HISS": 3.87, "r²SCAN": 2.65}, "doubts_on_the_cross_section": "An attractive centre often captures much faster through its hydrogen-like states.", "direct_multiphonon_cross_section_at_300_K_cm²": {"HSE06": 2.2e-16, "DD-r²SCAN": 1e-17, "HISS": 6.5e-17, "r²SCAN": 4.8e-15}, "its_range_among_the_hybrids_in_decades": 1.3, "in_HSE06": {"coupling_eV_per_u½Å": 0.0086, "coupling_taken_at": "Ag_Hf(-1)", "Sommerfeld_factor_at_300_K": 30.0, "coefficient_at_300_K_cm³_per_s": 1.4e-09, "cross_section_cm²": {"150 K": 1.2e-16, "450 K": 4.6e-16}, "its_activation_energy_near_300_K_eV": 0.04}}, "agreement_between_methods": {"the_level_lies": {"in the gap's lower half": "HSE06, DD-r²SCAN, HISS and r²SCAN"}, "the_lower_barrier_on_the_curves_is": {"the hole's": "HSE06, DD-r²SCAN, HISS and r²SCAN"}, "the_electron's_capture_is": {"inverted": "HSE06, DD-r²SCAN, HISS and r²SCAN"}, "the_hole's_capture_is": {"inverted": "HSE06, DD-r²SCAN, HISS and r²SCAN"}, "range_of_λ_among_the_hybrids_as_percent_of_its_mean": 13}, "atoms_in_HSE06": {"orbital_that_takes_the_carrier": "By Löwdin's projections at x = 0.5 and one k-point, which can make like atoms differ, it has 37% on Ag1 (mostly d), 15% on O2 (mostly p), 13% on O1 (mostly p), 12% on O4 (mostly p) and 10% on O3 (mostly p), and 1% on the half of the atoms that is furthest from the defect.", "bonds_and_near_distances_that_change_most_Å_from_-1_to_-2": ["O4–Ag1 2.013 → 2.221", "O3–Ag1 1.983 → 2.121", "O1–Ag1 1.938 → 2.068", "O4–Hf2 2.295 → 2.188", "O2–Ag1 1.961 → 2.060", "O3–Hf1 2.284 → 2.195"], "columns": "atom | place at x = 0, in Å from the defect's middle | move to x = 1, in Å | moments at x = 0 and 1, in μB | Bader charges likewise", "nearest_atoms": ["Ag1 | 0.00 0.00 0.00 | 0.10 -0.02 -0.23 | 0.00 0.53 | 1.30 1.09", "O1 | -0.86 1.74 0.00 | -0.02 0.05 0.05 | 0.00 0.10 | -1.16 -1.25", "O2 | -1.50 -0.94 -0.84 | -0.06 -0.09 -0.09 | 0.00 0.13 | -1.18 -1.25", "O3 | 0.98 -1.53 0.79 | 0.06 -0.03 0.09 | 0.00 0.07 | -1.25 -1.33", "O4 | 1.39 1.06 1.01 | 0.10 0.08 0.05 | 0.00 0.11 | -1.24 -1.33", "Hf1 | 2.11 -0.42 2.43 | -0.02 0.02 -0.02 | 0.00 0.00 | 2.76 2.76", "Hf2 | 2.48 2.61 -0.28 | -0.01 -0.02 0.03 | 0.00 0.00 | 2.77 2.77"]}, "curves_in_HSE06": {"columns": "x | Q in u½Å | the cell's energy in eV above its own minimum, of Ag_Hf(-1) | of Ag_Hf(-2). Brackets mark a point that the curve leaves out, as one charge's electrons are changing their state there or before it, and a dash one that wasn't obtained.", "points": ["-1.44 | -4.71 | 2.606 | 6.150", "-1.08 | -3.52 | 1.411 | 4.430", "-0.73 | -2.37 | 0.616 | 3.015", "-0.38 | -1.23 | 0.158 | 1.876", "0.00 | 0.00 | 0.000 | 0.963", "0.25 | 0.82 | 0.063 | 0.530", "0.50 | 1.63 | 0.241 | 0.230", "0.75 | 2.45 | 0.517 | 0.056", "1.00 | 3.26 | 0.874 | 0.000", "1.39 | 4.54 | 1.549 | 0.128", "1.86 | 6.06 | 2.436 | 0.575", "2.37 | 7.74 | (3.405) | 1.350", "3.01 | 9.81 | – | 2.560"]}, "repeats": {"HSE06_in_96_sites_at_one_k_point": {"level_above_valence_band_eV": 2.11, "distance_u½Å": 3.16, "relaxation_energies_eV": [1.14, 1.23], "barriers_eV": {"electron": 1.31, "hole": 0.28}, "sum_of_that_cell's_own_two_relaxation_energies_at_those_structures_eV": {"HSE06 in our DFT code": 1.723, "HSE06 in VASP 6.6.1, at 600 eV": 1.723, "the RPA on HSE06's orbitals, in our DFT code, for which one k-point is rough, above all in a narrow gap": 1.65}}, "HSE06_in_288_sites_at_one_k_point": {"level_above_valence_band_eV": 2.11, "distance_u½Å": 3.31, "relaxation_energies_eV": [1.15, 1.24], "barriers_eV": {"electron": 1.3, "hole": 0.28}, "cross_sections_at_300_K_cm²": {"electron": "under 1e-24", "hole": 1.1e-16}}}, "host_crystal": {"primitive_cell_Å": ["5.1136 0.0000 -0.0068", "0.0000 5.1816 0.0000", "-0.8647 0.0000 5.2237"], "supercell_matrix": [[-1, 2, -1], [1, 2, 1], [2, -1, -1]], "nearest_image_Å": 12.4, "means_over_directions_in_r²SCAN": {"optical_permittivity": 4.55, "static_permittivity": 17.6, "mean_longitudinal_optical_phonon_meV": 83}, "masses_of_one_band_and_valley_in_HSE06": {"electron": {"density_of_states": 1.6, "harmonic_mean": 1.3}, "hole": {"density_of_states": 3.1, "harmonic_mean": 2.7}}}, "run_times": ["HSE06 relaxation and search for lower electronic states in our DFT code, 3 runs (144 atoms): 27 to 39 s each on one H200.", "HSE06 in our DFT code: both charges' relaxations, the points of both curves, and the searches for lower electronic states, 3 runs (96 to 288 atoms): 156 to 812 s each on one H200.", "HSE06 relaxation of the perfect supercell, and band edges in the primitive cell, in our DFT code, 3 runs (96 to 288 atoms): 12 to 42 s each on one H200.", "HSE06 electron–phonon couplings with the band edges in our DFT code, 2 runs (144 to 288 atoms): 148 to 596 s each on one H200.", "DD-r²SCAN in our DFT code: both charges' relaxations, the points of both curves, and the searches for lower electronic states (144 atoms): 351 s on one H200.", "DD-r²SCAN relaxation of the perfect supercell, and band edges in the primitive cell, in our DFT code (144 atoms): 17 s on one H200.", "HISS in our DFT code: both charges' relaxations, the points of both curves, and the searches for lower electronic states (144 atoms): 368 s on one H200.", "HISS relaxation of the perfect supercell, and band edges in the primitive cell, in our DFT code (144 atoms): 49 s on one H200.", "r²SCAN in our DFT code: both charges' relaxations, the points of both curves, and the searches for lower electronic states (144 atoms): 1,152 s on 32 vCPUs (AMD EPYC).", "r²SCAN relaxation of the perfect supercell, and band edges in the primitive cell, in our DFT code (144 atoms): 20 s on 32 vCPUs (AMD EPYC).", "two points in the RPA on HSE06's orbitals in our DFT code, in the small cell, 2 runs (96 atoms): 291 to 426 s each on one H200."]}